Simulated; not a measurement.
{"formula": "Tm2HgSe4", "space_group": "Fd-3m", "property": "effective masses", "method": {"name": "r²SCAN+rVV10 without spin–orbit coupling or phonons, as the bare bands' conductivity masses, averaged over each edge's carriers at 300 K", "program": "Our DFT code and BoltzTraP2 26.3.1", "known_error": "We have no test with 4f electrons in the core, and in our tests on two lead chalcogenides, of whose gaps spin–orbit coupling takes much, masses without it were about four times the measured ones or more."}, "notes": ["The distance to the next band is the least at one k-point, among the states within 0.1 eV of the edge.", "A density-of-states mass gives the effective density of states at 300 K, and can lie under the conductivity mass where a band isn't parabolic.", "Spin–orbit coupling on its heavy atoms can change the masses markedly.", "Real 4f levels, which are left out, can lie within the gap, and then take the place of a band edge.", "Spin–orbit coupling splits a degenerate valence top, and in our tests on nine cubic crystals made the holes' density-of-states mass 1.8 times lighter.", "The remaining notes are on the crystal's structure and ground state.", "Tm is calculated as trivalent, with its 4f electrons held in the core, so their moment and levels are left out. Its PAW file is pslibrary's, regenerated with an added f projector that was set by agreement with VASP.", "Tm's empty 4f level may really lie below the conduction band, and narrow the gap.", "Without spin–orbit coupling, a narrow gap in r²SCAN+rVV10 of a compound of Sb, Te, Hg or Tl can be too wide as well as too narrow."], "caution": "Some of these results are doubtful; see the notes after them.", "structure": {"origin_choice": 2, "cell": {"a": 11.565}, "sites": [["Tm", "16c", 0, 0, 0], ["Hg", "8b", 0.375, 0.375, 0.375], ["Se", "32e", 0.2421, 0.2421, 0.2421]], "relaxed_in": "r²SCAN+rVV10", "starting_structure": "a calculated one from the Open Quantum Materials Database"}, "values": {"electron_mass_mₑ": 0.079, "electron_density_of_states_mass_mₑ": 0.064, "effective_density_of_conduction_states_at_300_K_per_cm3": 4.1e+17, "conduction_bottom_at": "Γ", "distance_to_the_next_conduction_band_eV": 1.36, "hole_mass_mₑ": 0.76, "hole_density_of_states_mass_mₑ": 1.9, "effective_density_of_valence_states_at_300_K_per_cm3": 6.7e+19, "valence_top_at": "Γ", "distance_to_the_next_valence_band_eV": 0.0}, "ground_state": {"method": "r²SCAN+rVV10", "program": "our DFT code", "energy_above_hull_meV_per_atom": 18, "magnetic_order_without_4f_moments": "none"}, "notes_on_the_results": {"notes": ["Three bands meet at the valence top, to within 5 meV.", "Spin–orbit coupling, which is left out, may take much of so narrow a gap or invert it, which would make these masses false.", "The remaining notes are on the crystal's structure and ground state.", "A further run in VASP shows that spin–orbit coupling may open, close or invert a gap in the ground state."]}, "run_times": {"this_property": ["Our DFT code, r²SCAN+rVV10 single point with band energies (14 atoms, 4×4×4 k-mesh, bands at 10 k-points): 13 s on 4 vCPUs (AMD EPYC).", "Our DFT code, r²SCAN+rVV10 single point with band energies, 5 runs (14 atoms, 4×4×4 k-mesh): from 9 s (bands at 76 k-points) to 27 s (bands at 320 k-points) on 16 vCPUs, summing to 87 s.", "BoltzTraP2, band interpolation and Boltzmann transport (14 atoms, 4 bands, 210 irreducible k-points): 4 s on 4 vCPUs (AMD EPYC).", "Together these used 24 vCPU-minutes."]}}